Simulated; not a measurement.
{"formula": "Ga2V4O9", "space_group": "C2/c", "property": "lattice thermal conductivity", "of": {"temperature_K": 300}, "method": {"name": "the phonons' Boltzmann equation with three-phonon, four-phonon and isotope scattering but none by spins, and wave-like tunnelling between branches, on forces from r²SCAN+U", "program": "The DFT code, phono3py 4.13 and FourPhonon 1.3, with our own scripts for the force constants", "known_error": "Our test against measurement left out runs that failed such a check."}, "notes": ["The crystal is taken as perfectly ordered, and any mixing of its elements on one kind of site, as in a solid solution, would usually lower the conductivity, and greatly if their masses differ widely.", "The forces are those of the antiferromagnetic state that was calculated, at 0 K. Heat that the spins carry is left out, and so is their scattering of phonons. That scattering would lower the lattice's part, above all where the spins are disordered. In our test at 300 K, MnF₂, MnO and MnTe, and NiO and Fe₂O₃ with a U, came out at 0.7 to 1.4 times their measured conductivities, but Cr₂O₃ at 3.4 times.", "An element's sites are numbered in the order in which the structure lists them.", "Wavevectors q are in the reciprocal axes of the conventional cell.", "The remaining notes are on the crystal's structure and ground state.", "In our tests on oxides, the gap in r²SCAN with a U missed measured ones by 0.5 eV on average, and was about as often too wide as too narrow.", "r²SCAN+U can choose the wrong magnetic order, or give one to a crystal that really has none.", "With a U, an order of the d orbitals can distort a crystal far more than it really does."], "caution": "Some of these results are doubtful; see the notes after them.", "structure": {"cell": {"a": 8.75, "b": 5.021, "c": 13.68, "beta": 90.66}, "sites": [["Ga", "8f", 0.0005, 0.0048, 0.1468], ["V", "8f", 0.1652, 0.4918, 0.8135], ["V", "8f", 0.1646, 0.4995, 0.517], ["O", "4e", 0, 0.3004, 0.25], ["O", "8f", 0.0105, 0.3384, 0.9156], ["O", "8f", 0.1514, 0.1473, 0.7529], ["O", "8f", 0.1656, 0.2014, 0.4157], ["O", "8f", 0.179, 0.1506, 0.0842]], "relaxed_in": "r²SCAN+U (U = 1 eV on V)", "starting_structure": "a calculated one from the Alexandria database"}, "values": {"conductivity_W_per_m_K": null}, "ground_state": {"method": "r²SCAN+U", "program": "dft", "energy_above_hull_meV_per_atom": 34, "magnetic_order": "antiferromagnetic"}, "notes_on_the_results": {"notes": ["The conductivity isn't settled, since the fitted force constants miss the cubic forces by 30.1%, where the limit is 25%. That is a failure of the fit, which in a magnet or a metal can come of the electrons changing their state as the atoms move.", "The solution itself came to 8.62 W/(m K), as a mean over directions. That and the figures below may be far off, and count as no values. The force constants were fitted to the forces in 36 randomly displaced supercells, with Born charges found by perturbation theory with PBEsol+U, on the crystal as relaxed in that, with a U of 2.4 eV on V.", "By direction, the solution came to 8.46 W/(m K) along a, 8.32 along b and 9.09 along c.", "The heat capacity is 3.11 MJ/(m³ K). In displacements as large as classical thermal motion's, the cubic forces are 16% of the harmonic ones. The strongest bonds set that figure, which says little of a loosely held atom. Over all the modes, most of which carry little heat, the phonons' widths are on average 1.8% of their frequencies. Four-phonon collisions make 5% of the scattering of those that carry the heat.", "Half of the heat is carried by phonons below 80 cm⁻¹, and nine tenths below 199, in a spectrum that reaches 695. Half is carried by free paths of over 51 nm, in modes that hold 0.45% of the heat capacity. Half is carried by phonons that are faster than 4.0 km/s, and half by those that live longer than 8.9 ps. These medians follow whichever modes still carry the heat, so more scattering can raise them.", "By frequency, in steps of 50 cm⁻¹ from zero, the shares of the heat are 15, 51, 18, 6, 4 and 3%, with 3% above 300. By branch, counted from the lowest at each wavevector, the first 6 carry 14, 23, 25, 7, 10 and 3%, and the other 84 together 17%.", "These are the 8 modes with the largest shares of the heat on this mesh of 210 wavevectors, each with its number of equivalent wavevectors, its frequency, speed and lifetime, and their joint share: branch 3 at q = (0, 0, 1/3), ×2, 64 cm⁻¹, 7.4 km/s, 44 ps, 7.6%; branch 3 at q = (1/5, 0, 0), ×2, 61 cm⁻¹, 7.9 km/s, 31 ps, 5.1%; branch 3 at q = (0, 1/7, 0), ×2, 79 cm⁻¹, 8.1 km/s, 19 ps, 4.3%; branch 2 at q = (0, 1/7, 1/3), ×4, 51 cm⁻¹, 4.0 km/s, 39 ps, 3.4%; branch 2 at q = (1/5, 0, 1/3), ×2, 46 cm⁻¹, 4.1 km/s, 64 ps, 2.7%; branch 5 at q = (0, 1/7, 1/3), ×4, 99 cm⁻¹, 7.5 km/s, 8.3 ps, 2.6%; branch 3 at q = (1/5, 1/7, 0), ×4, 96 cm⁻¹, 7.5 km/s, 8.4 ps, 2.6%; branch 2 at q = (0, 1/7, 0), ×2, 40 cm⁻¹, 4.2 km/s, 31 ps, 2.0%. The modes nearest Γ also stand for the longer waves that the mesh misses, so their shares, and those of the lowest frequencies, depend on the mesh.", "It would be 4% higher without four-phonon scattering, the same with one isotope of each element, and the same by relaxation times. Tunnelling between modes gives 9% of it, or 0.75 W/(m K), which is left out of the shares of the heat above. Our own correction for the longest sound waves, which phono3py's mesh samples poorly, gives 18% of the conductivity. In grains of 100 nm, whose walls scatter every phonon, it is 5.51 W/(m K), or 64% as much. That includes 0.75 W/(m K) of tunnelling, which was calculated again with the walls' scattering added to the modes' widths. Of the heat in those grains, tunnelling aside, half is carried below 99 cm⁻¹ and nine tenths below 252, and the lowest three branches carry 49%. With tunnelling, the conductivity within such a grain is 5.59 W/(m K) along a, 5.56 along b and 5.38 along c. Tunnelling isn't calculated again for the mean values without four-phonon scattering and with one isotope of each element, but is held at 0.75 W/(m K).", "By the fitted force constants, the lowest optical mode at Γ is 94 cm⁻¹, moving the atoms mostly along a, with 45% of its kinetic energy on V (38% on V2), 32% on Ga and 24% on O; and the lowest mode of the waves that double the cell, at q = (0, 0, 1/2), is 48 cm⁻¹, with 42% of its kinetic energy on V (22% on V1 and 20% on V2), 29% on O and 28% on Ga. A mode can be low because its atoms are heavy, so these shares needn't show which atom is held most loosely.", "A separate calculation of its harmonic spectrum, by frozen waves, found no imaginary mode at its own wavevectors.", "The remaining notes are on the crystal's structure and ground state.", "The crystal's relaxation began in space group P-3c1 with 30 atoms in the primitive cell, and didn't keep that symmetry.", "Against the structure on which the magnetic orders were first compared, the lowest one's relaxation shifts atoms by up to 0.05 Å."]}, "run_times": {"this_property": ["Drawing of randomly displaced supercells: 7 s on 4 vCPUs (AMD EPYC).", "r²SCAN+U single point, 40 runs (spin-polarised): from 3.0 min (240 atoms, 2 k-points) to 30 min (300 atoms, 2×2×2 k-mesh) on 16 vCPUs (AMD EPYC), summing to 5.8 h.", "PBEsol+U single point, 3 runs (60 atoms, spin-polarised): from 15 s (16 k-points) to 40 s (60 k-points) on 16 vCPUs (AMD EPYC), summing to 72 s.", "PBEsol+U search for the lowest filling of the orbitals (60 atoms, 6 k-points, spin-polarised, light settings): 2.5 min on 16 vCPUs (AMD EPYC).", "PBEsol+U relaxation (60 atoms, 16 k-points, spin-polarised, 7 steps): 23 s on 16 vCPUs (AMD EPYC).", "PBEsol+U single point with band energies, 2 runs (60 atoms, 60 k-points, spin-polarised): 49 s (bands at 27 k-points) and 2.1 min (bands at 83 k-points) on 16 vCPUs (AMD EPYC).", "PBEsol+U DFPT permittivity and Born charges with their ground state (60 atoms, 36 k-points, further k-points of its own for the field's response, spin-polarised): 11 min on 16 vCPUs (AMD EPYC).", "phono3py and FourPhonon, phonon Boltzmann transport with three-phonon scattering and randomly sampled four-phonon processes, after a fit of force constants to given forces (30 atoms, 210 three-phonon q-points): 12 min on 16 vCPUs (AMD EPYC).", "Together these used 100 vCPU-hours."]}}